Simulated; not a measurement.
{"property": "energy of a planar fault", "host": "Pt3Ti", "host_structure": "L1₂", "fault": "superlattice intrinsic stacking fault on (1 1 1), with a shift of 1/3[-1 -1 2]", "series": ["The superlattice intrinsic stacking fault on (1 1 1), with a shift of 1/3[-1 -1 2] in L1₂ crystals", "Planar faults in L1₂ Pt3Ti"], "definition": "The energy is the excess over the perfect crystal, for each unit of the fault's area. A negative energy means that the faulted crystal lies below the perfect one.", "method": "r²SCAN, with plane waves and PAW, in a periodic cell of 44 atoms with no vacuum, and one fault in its 25 Å. The learned potential PET-MAD relaxed 4 shaken starts, and 4 in cells doubled in the plane. r²SCAN relaxed the ideal structure, the potential's lowest and a shake of the best, with the atoms and the cell's third vector free. No atom was added or removed. The plane waves faded out smoothly about a cutoff of 570 eV, with Gaussian smearing of 0.2 eV, and energies are taken to zero width. It was relaxed on 8×8×2 k-points, and its energy is on 15×15×4. The DFT code's search for lower electronic states ran on each final structure, on the coarser mesh, and included magnetic ones. PBEsol, RPBE and LDA repeated it as single points on r²SCAN's structures, at 330, 330 and 330 eV. The structures were scaled by 0.995 for PBEsol, 1.013 for RPBE and 0.988 for LDA, which brings the pure host to that functional's own volume. There is no spin–orbit coupling, and no vibration or temperature. Neighbours are listed out to 3.38 Å, or to 1.22 times the nearest one's distance if that is more.", "known_errors": "This method missed its check against measurements. On 15 faults in eight ordered metals the median error was 41% (57 mJ/m²), 13 were too high, seven of them twofold or more, and only 52 of 75 pairs were in the right order. Cells half as long again moved 14 faults' energies by 1.2 mJ/m² (0.5%) on average, and at most by 9 (2.5%). A search with about three times the starts changed none of 19 boundaries drawn at random. A metal's expansion is an estimate, corrected by the finer mesh's stress and a guessed stiffness, and can differ by 0.05 Å from its relaxed structure's.", "fault_energy_mJ_per_m2": {"r2SCAN": -51.8, "PBEsol": -55.1, "RPBE": -49.9, "LDA": -61.7}, "agreement": "The methods agree on the sign. They span 11.8, or 22% of their mean size.", "at_the_fault_r2SCAN": {"energy_for_each_cell_of_the_plane_meV": -86.0, "area_of_that_cell_ang2": 26.63, "on_the_coarser_mesh_mJ_per_m2": -52.0, "expansion_along_the_normal_ang": 0.01, "nearest_inequivalent_atoms": [{"element": "Pt", "height_ang": -3.47, "neighbours_ang": "1 Ti at 2.746, 4 Pt at 2.766, 2 Ti at 2.774, 4 Pt at 2.780, 1 Ti at 2.859", "bader_charge_e": -0.56}, {"element": "Ti", "height_ang": -3.39, "neighbours_ang": "3 Pt at 2.706, 6 Pt at 2.774, 3 Pt at 2.841", "bader_charge_e": 1.7}, {"element": "Pt", "height_ang": -1.2, "neighbours_ang": "1 Ti at 2.706, 1 Ti at 2.718, 2 Pt at 2.767, 2 Ti at 2.774, 4 Pt at 2.780, 2 Pt at 2.804", "bader_charge_e": -0.6}, {"element": "Ti", "height_ang": -1.1, "neighbours_ang": "3 Pt at 2.718, 6 Pt at 2.774, 3 Pt at 2.859", "bader_charge_e": 1.69}, {"element": "Ti", "height_ang": 1.0, "neighbours_ang": "3 Pt at 2.718, 6 Pt at 2.774, 3 Pt at 2.859", "bader_charge_e": 1.69}, {"element": "Pt", "height_ang": 1.1, "neighbours_ang": "1 Ti at 2.706, 1 Ti at 2.718, 2 Pt at 2.767, 2 Ti at 2.774, 4 Pt at 2.780, 2 Pt at 2.804", "bader_charge_e": -0.6}, {"element": "Ti", "height_ang": 3.28, "neighbours_ang": "3 Pt at 2.706, 6 Pt at 2.774, 3 Pt at 2.841", "bader_charge_e": 1.7}, {"element": "Pt", "height_ang": 3.37, "neighbours_ang": "1 Ti at 2.746, 4 Pt at 2.766, 2 Ti at 2.774, 4 Pt at 2.780, 1 Ti at 2.859", "bader_charge_e": -0.56}]}, "starts_on_the_coarser_mesh_r2SCAN": [{"start": "the ideal structure", "atoms": 44, "energy_mJ_per_m2": -52.0, "sideways_move_from_the_ideal_ang": 0.0, "ended": "as the one given"}, {"start": "the potential's lowest", "atoms": 44, "energy_mJ_per_m2": -52.0, "sideways_move_from_the_ideal_ang": 0.0}, {"start": "a shake of the best", "atoms": 44, "energy_mJ_per_m2": -52.0, "sideways_move_from_the_ideal_ang": 0.0}], "perfect_crystal_r2SCAN": {"space_group": "Pm-3m (221)", "unstrained_cell_to_which_the_indices_refer": {"a_ang": 3.921, "b_ang": 3.921, "c_ang": 3.921, "alpha": 90.0, "beta": 90.0, "gamma": 90.0}, "bulk_modulus_at_fixed_shape_and_sites_GPa": 258, "atoms": [{"element": "Pt", "neighbours_ang": "8 Pt at 2.773, 4 Ti at 2.773", "bader_charge_e": -0.57}, {"element": "Ti", "neighbours_ang": "12 Pt at 2.773", "bader_charge_e": 1.7}]}, "structure_r2SCAN": {"space_group": "P-3m1 (164)", "cell_ang": [[5.545, 0.0, 0.0], [2.773, 4.802, 0.0], [0.0, 0.0, 24.918]], "atoms_ang": ["Pt 4.159 4.002 1.122", "Pt 5.545 1.600 1.122", "Pt 6.932 4.002 1.122", "Ti 2.773 1.601 1.127", "Pt 4.159 0.801 3.383", "Pt 2.773 3.201 3.383", "Pt 1.387 0.801 3.383", "Ti 5.545 3.202 3.401", "Pt 1.383 2.403 5.639", "Pt 2.773 -0.003 5.639", "Pt 4.162 2.403 5.639", "Ti 0.000 0.000 5.669", "Pt 4.162 4.000 7.897", "Pt 5.545 1.604 7.897", "Pt 6.929 4.000 7.897", "Ti 2.773 1.601 7.984", "Pt 4.156 0.802 10.168", "Pt 2.773 3.198 10.168", "Pt 1.389 0.802 10.168", "Ti 5.545 3.202 10.269", "Pt 4.162 4.000 12.469", "Pt 5.545 1.604 12.469", "Pt 6.929 4.000 12.469", "Ti 2.773 1.601 12.368", "Pt 4.156 0.802 14.740", "Pt 2.773 3.198 14.740", "Pt 1.389 0.802 14.740", "Ti 5.545 3.202 14.654", "Pt 1.389 2.399 16.998", "Pt 2.773 0.003 16.998", "Pt 4.156 2.399 16.998", "Ti 0.000 0.000 16.968", "Pt 4.159 4.002 19.254", "Pt 5.545 1.601 19.254", "Pt 6.931 4.002 19.254", "Ti 2.773 1.601 19.236", "Pt 4.159 0.800 21.515", "Pt 2.773 3.202 21.515", "Pt 1.386 0.800 21.515", "Ti 5.545 3.202 21.510", "Pt 1.386 2.401 23.777", "Pt 2.773 0.000 23.777", "Pt 4.159 2.401 23.777", "Ti 0.000 0.000 23.777"]}, "run_times": ["r²SCAN relaxation of the perfect crystal, in the DFT code (4 atoms): 29 s on 8 vCPUs (AMD EPYC).", "a search of a boundary's structures on the learned potential PET-MAD (44 atoms): 48 s on 16 vCPUs (Intel Xeon).", "r²SCAN relaxation of a fault, with single points of it and of the perfect crystal, in the DFT code (44 atoms): 2,717 s on 16 vCPUs (Intel Xeon).", "PBEsol search for the perfect crystal's volume, in the DFT code (4 atoms): 9 s on 8 vCPUs (Intel Xeon).", "PBEsol single points on r²SCAN's structures, in the DFT code (44 atoms): 447 s on 16 vCPUs (Intel Xeon 6975P-C).", "RPBE search for the perfect crystal's volume, in the DFT code (4 atoms): 10 s on 8 vCPUs (Intel Xeon).", "RPBE single points on r²SCAN's structures, in the DFT code (44 atoms): 349 s on 16 vCPUs (Intel Xeon 6975P-C).", "LDA search for the perfect crystal's volume, in the DFT code (4 atoms): 8 s on 8 vCPUs (Intel Xeon).", "LDA single points on r²SCAN's structures, in the DFT code (44 atoms): 379 s on 16 vCPUs (Intel Xeon 6975P-C)."]}